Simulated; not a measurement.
{"formula": "C10H16O4", "space_group": "P2_1", "property": "Bader charges", "method": {"name": "r²SCAN+rVV10, with Bader's analysis of the density", "program": "our DFT code", "known_error": "In our tests on over 100 crystals, our DFT code's and VASP's mean charges of an element differed by 0.01 e in the median, and by about 0.3 e at most, in perchlorates, where our DFT code's match a calculation with all the electrons."}, "notes": ["Sites are numbered by element in the order of the structure's list, and are given only where an element's atoms differ by 0.05 e or more.", "A Bader charge is not an oxidation state: in a salt it's usually smaller, and in an alloy it also counts how the atoms share the space.", "Our own script averages the atoms' charges, and gives any maximum of the density on a bond between two like atoms of a non-metal or metalloid to those atoms.", "The remaining notes are on the crystal's structure and ground state.", "In a crystal of molecules, the gap in r²SCAN+rVV10 was typically 35 to 45% narrower than by G₀W₀ in our tests."], "values": {"mean_charges_e": {"C": 0.3, "H": 0.11, "O": -1.2}, "charges_of_unlike_sites_e": {"C1": -0.03, "C2": 0.52, "C3": -0.03, "C4": 1.63, "C5": 0.01, "C6": -0.03, "C7": 0.0, "C8": -0.03, "C9": 0.43, "C10": 0.54, "H1": 0.07, "H2": 0.07, "H3": 0.04, "H4": 0.02, "H5": 0.06, "H6": 0.07, "H7": 0.01, "H8": 0.04, "H9": 0.63, "H10": 0.02, "H11": 0.03, "H12": 0.01, "H13": 0.62, "H14": 0.04, "H15": 0.02, "H16": 0.06, "O1": -1.15, "O2": -1.21, "O3": -1.25, "O4": -1.18}, "mean_basin_volumes_Å3": {"C": 7.7, "H": 6.0, "O": 15.6}}, "structure": {"cell": {"a": 5.599, "b": 14.617, "c": 6.289, "beta": 112.43}, "sites": [["C", "2a", 0.0034, 0, 0.5063], ["C", "2a", 0.0928, 0.2295, 0.2053], ["C", "2a", 0.1095, 0.3227, 0.0987], ["C", "2a", 0.1674, 0.9532, 0.3999], ["C", "2a", 0.1891, 0.8257, 0.0243], ["C", "2a", 0.2077, 0.7293, 0.9251], ["C", "2a", 0.2616, 0.7105, 0.3211], ["C", "2a", 0.2867, 0.5657, 0.0977], ["C", "2a", 0.2893, 0.8123, 0.2858], ["C", "2a", 0.3388, 0.6675, 0.1355], ["H", "2a", -0.0016, 0.0732, 0.474], ["H", "2a", 0.09, 0.9896, 0.6924], ["H", "2a", 0.0606, 0.6948, 0.2908], ["H", "2a", 0.0821, 0.5497, 0.044], ["H", "2a", 0.1468, 0.2318, 0.3917], ["H", "2a", 0.1913, 0.4715, 0.5567], ["H", "2a", 0.1955, 0.3775, 0.2219], ["H", "2a", 0.2105, 0.3189, 0.9806], ["H", "2a", 0.2591, 0.1059, 0.2399], ["H", "2a", 0.2849, 0.8822, 0.976], ["H", "2a", 0.3106, 0.7254, 0.809], ["H", "2a", 0.3547, 0.5411, -0.0339], ["H", "2a", 0.3368, 0.1707, 0.9168], ["H", "2a", 0.3847, 0.6868, 0.4925], ["H", "2a", 0.3935, 0.5297, 0.2578], ["H", "2a", 0.49, 0.8344, 0.3664], ["O", "2a", 0.141, 0.8629, 0.3938], ["O", "2a", 0.243, 0.1622, 0.151], ["O", "2a", 0.3149, 0.9924, 0.3284], ["O", "2a", 0.3875, 0.1827, 0.7866]], "relaxed_in": "r²SCAN+rVV10", "starting_structure": "a measured one from the Crystallography Open Database"}, "ground_state": {"method": "r²SCAN+rVV10", "program": "our DFT code", "energy_above_hull_meV_per_atom": 163, "magnetic_order": "none"}, "notes_on_the_results": {"notes": ["The remaining notes are on the crystal's structure and ground state.", "Its volume ends 7% smaller than in the measured structure from which it began. The calculation leaves out thermal and zero-point expansion."]}, "run_times": {"this_property": ["Our DFT code, r²SCAN+rVV10 single point with Bader charges (60 atoms, 96 k-points): 80 s on 16 vCPUs (Intel Xeon)."]}}